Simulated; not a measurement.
{"formula": "BaSiH6", "space_group": "R-3m", "property": "band gap", "method": {"name": "HSE06, without phonons or spin–orbit coupling, but for the values that name the coupling", "program": "dft", "known_error": "In our tests on 150 semiconductors to which it gave 1 to 4 eV, HSE06 missed the measured gap by 0.3 eV on average, and was up to about 1 eV too narrow in ionic ones."}, "notes": ["HSE06's band edges were sought on its k-mesh, at points where the ground state's bands lie at or near their edges, and where its own levels pointed to a narrower gap. So a place that symmetry doesn't fix is usually taken from those bands, and is only rough.", "Coordinates of k are in the reciprocal axes of the conventional cell."], "caution": "The crystal's structure or ground state is in some doubt; see the notes after the results.", "values": {"band_gap_eV": 2.73, "gap_type": "indirect", "valence_top_at": "zone-boundary point k = (0, 0.5, 1)", "conduction_bottom_at": "Γ", "least_direct_gap_eV": 4.1, "least_direct_gap_at": "near k = (0, 0.04, 1.41)", "band_gap_with_spin_orbit_eV": 2.73}, "structure": {"cell": {"a": 4.853, "c": 12.655}, "sites": [["Ba", "3a", 0, 0, 0], ["Si", "3b", 0, 0, 0.5], ["H", "18h", 0.1558, 0.8442, 0.4288]], "relaxed_in": "r²SCAN", "starting_structure": "a calculated one from the Alexandria database"}, "ground_state": {"method": "r²SCAN", "program": "dft", "energy_above_hull_meV_per_atom": 12, "band_gap_eV": 2.22, "magnetic_order": "none"}, "notes_on_the_results": {"notes": ["Spin–orbit coupling doesn't change the gap in r²SCAN on this structure, and so is taken not to change HSE06's.", "The remaining notes are on the crystal's structure and ground state.", "The crystal lies 12 meV per atom above another structure of this formula, one from our own calculations in space group C2/c."]}, "run_times": {"this_property": ["HSE06 single point with band energies (8 atoms, 5×5×5 k-mesh, bands at 4 k-points): 9 s on 16 vCPUs (Intel Xeon).", "r²SCAN+SOC single point with band energies (8 atoms, 5×5×5 k-mesh, with a search for the band edges over many further k-points): 5 s on 16 vCPUs (Intel Xeon).", "Together these used 3.7 vCPU-minutes.", "Of these, the runs added for a study of the band edges with spin–orbit coupling (methods run: r²SCAN+SOC) used 80 vCPU-seconds.", "A calculation may also rest on runs that weren't added for it."]}}